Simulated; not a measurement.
{"material": "amorphous SiO₂/largely crystalline HfO₂ with an oxide layer of 50% Dy and 50% Hg", "family": "dipole layers between amorphous silica and largely crystalline hafnia", "design": {"dopant": "Hg", "codopant": "Dy", "share": 50}, "added_cations_1e14_per_cm2": {"Dy": 3.63, "Hg": 3.63}, "method": "Learned potentials made this structure. NEP89 quenched the two films, and PET-MAD relaxed them, and then, with every mass set to 25 u, melted the middle of the stack at 5000 K, held it at 3200 K for 4.5 ps, cooled it to 1400 K in 9 ps and then to 100 K, and relaxed it. r²SCAN in our DFT code at 500 eV (PAW, Γ point, dipole correction) then relaxed it for up to 12 steps, towards 0.12 eV/Å. Atoms tagged 0 stayed where the potentials put them, and those tagged 2 moved as one body. The undoped stacks' and crystalline oxides' values were calculated beforehand in our DFT code, with the same PAW files. A threshold shift is the vacuum step of a blank, which is the same stack with a layer of HfO₂, less this stack's. The learned potential is poor for open 4f shells, so it melted Y in place of Dy, and only the DFT relaxation tells the two apart. There Dy is trivalent, with its 4f electrons held in the core, so their levels are left out of the gap.", "check_against_measurements": "This method missed its check: for six elements, differences between mean shifts were 0.32 V off, where 0.25 was allowed and predicting no change gives 0.44. That supports a large change's direction, and not its size. The other quantities are unchecked. Measured with Dy alone, in other stacks: about −0.25 V from a 1 nm cap, of which an unknown share reached the interface (Van Elshocht et al., Journal of Vacuum Science and Technology B 27, 209, 2009). No measured shift was compared for Hg.", "limits": "There is no silicon channel, gate metal or fixed charge, and the layer was put at the interface by hand. The potentials have no explicit long-range electrostatics. PET-MAD's energies favour large dipoles more than r²SCAN's do, so it probably exaggerates differences between layers. The slab's free faces can set its gap. The melt's height is fixed by an assumed volume for each oxide, which the added thickness mostly repeats.", "note": "This is one small glass. Its step scatters from glass to glass by 0.6 to 1.2 V, depending on the layer, so only the mean of many is a prediction. A state's shares are as our DFT code divides it among the atoms, and another division would give other shares.", "caution": "Some of these results are doubtful; see the notes after them.", "zero_of_the_shifts": "The blank only adds HfO₂ to HfO₂, which should shift nothing, yet its vacuum step lies 0.26 ± 0.05 V from that of the stack with no layer, for an unknown cause. So the zero of these shifts is unsure by about that much, and those from the blank were mostly more negative than the measured ones.", "r2SCAN": {"vacuum_step_hafnia_less_silica_eV": -2.454, "slab_gap_eV": 1.627, "highest_filled_state_shares": {"O": 0.75, "Si": 0.03, "Hf": 0.01, "Hg": 0.21, "Dy": 0.01}, "lowest_empty_state_shares": {"O": 0.46, "Si": 0.0, "Hf": 0.09, "Hg": 0.45, "Dy": 0.0}, "threshold_shift_V": 0.794, "largest_force_left_eV_per_angstrom": 0.103, "dopants": {"Dy": {"effective_coordination_number": 4.98, "oxygen_bond_angstrom": 2.245, "share_of_its_oxygens_on_Si": 0.58, "share_of_its_oxygens_on_Hf": 0.53}, "Hg": {"effective_coordination_number": 2.99, "oxygen_bond_angstrom": 2.163, "share_of_its_oxygens_on_Si": 0.55, "share_of_its_oxygens_on_Hf": 0.45}}, "Si_O_Si_bridges": 39, "oxygens_on_one_Si": 18, "O_O_bonds": 0}, "structure_from_the_learned_potentials": {"cell_angstrom": [10.5, 10.5, 29.0], "elements": "O O O O O O Si O O O O Si O Si O O O O O O Si Si O O O Si O O Si Si O O Si O O O Si Si O O O Si O Si O Si O O O O O Si Si Si O O Si Si O Si O Si O Si O O O Si O O O Si O Hf Hf O O Hf O Hf Hf O O Hf O O Hf O O O O O Hf Hf Hf O O O O O O Hf O Hf O O O Hf O Hf O Hf Hf Hf O O Hf O O O O O O Hf O O O O O O O O Hf O O O Hf Hf O O Hf Hf O O Hg Dy Hg O O O O O Dy O O O O Hg Dy O Dy Hg", "tags": "011100101001001010101011100101000010110010110100011001110010010011011101122211221122222221111111222122221222111221111121211112221121122121222111111111111111111111", "positions_angstrom": [[5.513, 0.102, 5.49], [9.56, 0.628, 9.678], [8.021, 6.842, 12.2], [6.587, 7.138, 10.086], [1.048, 9.253, 6.254], [4.401, 6.578, 8.378], [4.339, 3.535, 9.64], [0.268, 1.223, 5.449], [8.426, 0.714, 12.101], [9.171, 1.807, 7.435], [7.974, 6.078, 5.321], [5.755, 1.368, 11.159], [6.774, 4.021, 6.299], [9.333, 6.546, 8.063], [5.338, 7.481, 16.36], [2.059, 8.61, 8.568], [0.29, 10.23, 11.758], [5.366, 3.629, 8.381], [9.188, 6.653, 9.682], [2.837, 3.448, 8.941], [5.276, 7.616, 9.284], [8.251, 4.642, 6.1], [4.565, 4.685, 10.824], [6.359, 0.332, 10.007], [3.017, 2.176, 16.014], [6.03, 10.327, 8.504], [4.247, 4.987, 6.336], [5.304, 0.62, 12.481], [10.263, 1.562, 8.588], [2.624, 8.782, 10.098], [8.074, 7.434, 7.508], [4.642, 2.486, 6.082], [9.298, 1.867, 5.815], [9.106, 3.44, 5.378], [4.053, 9.137, 14.493], [2.879, 0.58, 5.989], [5.124, 7.888, 17.935], [2.601, 3.477, 15.037], [4.71, 0.629, 7.964], [7.489, 8.835, 5.394], [2.333, 0.254, 13.089], [4.408, 0.924, 6.374], [1.926, 7.952, 11.339], [1.719, 0.58, 11.632], [7.22, 0.104, 7.451], [8.122, 2.269, 12.552], [5.75, 8.758, 8.267], [9.016, 5.047, 7.489], [2.831, 7.26, 6.433], [1.649, 2.107, 11.144], [2.558, 10.339, 10.452], [1.318, 0.357, 6.37], [1.547, 7.996, 7.16], [1.535, 3.328, 10.029], [1.173, 3.025, 14.436], [1.271, 4.681, 10.824], [7.268, 7.373, 6.074], [4.265, 6.544, 6.756], [6.988, 5.162, 14.645], [5.257, 3.793, 6.768], [1.049, 0.831, 7.906], [4.309, 7.626, 15.072], [5.643, 7.14, 6.114], [7.098, 10.354, 5.839], [4.548, 2.142, 10.428], [4.18, 8.278, 10.268], [0.276, 7.023, 7.443], [9.318, 10.375, 11.065], [4.673, 6.658, 13.825], [0.235, 2.98, 9.143], [8.124, 0.929, 5.177], [8.108, 7.393, 10.67], [2.058, 9.42, 20.147], [0.425, 1.823, 23.392], [0.425, 7.078, 23.39], [5.678, 2.976, 23.814], [2.188, 4.701, 16.05], [7.561, 3.289, 18.865], [9.179, 8.228, 23.815], [9.176, 9.663, 22.286], [0.286, 8.51, 19.437], [9.188, 9.629, 20.17], [2.17, 8.226, 23.817], [7.425, 7.079, 23.395], [7.425, 0.574, 21.806], [3.924, 0.574, 21.804], [2.175, 4.412, 22.294], [5.676, 8.227, 23.823], [9.176, 5.785, 23.764], [7.496, 5.271, 18.097], [4.413, 4.035, 17.939], [0.127, 9.491, 17.858], [4.449, 2.162, 17.484], [9.412, 9.346, 16.265], [7.521, 0.172, 19.44], [0.904, 6.663, 18.22], [7.429, 3.3, 21.999], [3.925, 5.825, 21.809], [0.428, 5.816, 21.811], [0.384, 8.495, 15.218], [0.427, 3.291, 22.001], [3.925, 7.076, 23.395], [5.672, 0.536, 23.76], [2.174, 9.661, 22.285], [7.79, 9.832, 14.907], [0.425, 8.54, 21.992], [2.178, 5.783, 23.765], [5.677, 4.416, 22.289], [3.239, 1.392, 18.858], [3.834, 10.248, 19.646], [5.928, 4.715, 20.14], [5.675, 9.664, 22.291], [9.179, 4.414, 22.293], [7.569, 6.353, 19.775], [3.888, 3.578, 14.036], [8.942, 4.511, 20.14], [1.06, 6.366, 15.895], [5.571, 1.332, 15.999], [2.173, 2.973, 23.822], [2.782, 7.341, 15.564], [3.926, 3.299, 22.004], [9.26, 3.294, 12.156], [0.373, 3.45, 18.46], [4.042, 5.141, 19.493], [8.661, 1.82, 19.583], [9.174, 0.533, 23.759], [3.926, 8.547, 22.006], [0.425, 0.567, 21.807], [8.561, 7.479, 16.312], [8.103, 2.965, 16.946], [7.424, 5.826, 21.811], [9.671, 0.903, 15.911], [8.045, 5.615, 16.173], [9.176, 2.975, 23.819], [5.673, 5.785, 23.763], [0.979, 6.301, 13.854], [7.426, 1.83, 23.388], [0.328, 5.216, 19.476], [7.424, 8.548, 22.004], [2.174, 0.531, 23.757], [3.924, 1.826, 23.39], [7.601, 1.22, 15.807], [7.813, 10.33, 17.537], [9.444, 6.977, 19.78], [10.423, 4.764, 12.95], [5.514, 4.791, 13.171], [0.45, 1.767, 19.84], [4.412, 9.344, 17.992], [2.172, 4.662, 20.162], [4.078, 6.876, 18.686], [8.593, 8.953, 10.769], [9.928, 5.02, 16.01], [4.186, 0.81, 14.237], [7.676, 2.25, 14.106], [6.759, 2.612, 11.651], [5.736, 9.939, 20.231], [6.49, 7.735, 18.832], [7.765, 8.34, 13.568], [0.006, 2.865, 16.298], [6.152, 1.852, 18.797], [1.849, 8.533, 13.643], [2.916, 6.025, 11.233]]}, "structure_after_r2SCAN": {"cell_angstrom": [10.5, 10.5, 29.0], "elements": "O O O O O O Si O O O O Si O Si O O O O O O Si Si O O O Si O O Si Si O O Si O O O Si Si O O O Si O Si O Si O O O O O Si Si Si O O Si Si O Si O Si O Si O O O Si O O O Si O Hf Hf O O Hf O Hf Hf O O Hf O O Hf O O O O O Hf Hf Hf O O O O O O Hf O Hf O O O Hf O Hf O Hf Hf Hf O O Hf O O O O O O Hf O O O O O O O O Hf O O O Hf Hf O O Hf Hf O O Hg Dy Hg O O O O O Dy O O O O Hg Dy O Dy Hg", "tags": "011100101001001010101011100101000010110010110100011001110010010011011101122211221122222221111111222122221222111221111121211112221121122121222111111111111111111111", "positions_angstrom": [[5.513, 0.102, 5.49], [9.539, 0.584, 9.629], [8.108, 6.642, 12.08], [6.566, 7.106, 10.067], [1.048, 9.253, 6.254], [4.401, 6.578, 8.378], [4.337, 3.525, 9.621], [0.268, 1.223, 5.449], [8.348, 0.627, 12.01], [9.171, 1.807, 7.435], [7.974, 6.078, 5.321], [5.698, 1.279, 11.134], [6.774, 4.021, 6.299], [9.333, 6.546, 8.063], [5.137, 7.066, 15.963], [2.059, 8.61, 8.568], [0.218, 10.16, 11.702], [5.366, 3.629, 8.381], [9.209, 6.589, 9.668], [2.837, 3.448, 8.941], [5.249, 7.614, 9.286], [8.251, 4.642, 6.1], [4.591, 4.654, 10.773], [6.401, 0.346, 9.985], [2.79, 1.807, 15.729], [6.03, 10.327, 8.504], [4.247, 4.987, 6.336], [5.264, 0.398, 12.373], [10.263, 1.562, 8.588], [2.6, 8.722, 10.099], [8.074, 7.434, 7.508], [4.642, 2.486, 6.082], [9.298, 1.867, 5.815], [9.106, 3.44, 5.378], [3.884, 8.776, 14.117], [2.879, 0.58, 5.989], [4.921, 7.49, 17.534], [2.395, 3.086, 14.714], [4.71, 0.629, 7.964], [7.489, 8.835, 5.394], [2.178, 0.151, 13.044], [4.408, 0.924, 6.374], [1.824, 7.906, 11.272], [1.64, 0.536, 11.57], [7.22, 0.104, 7.451], [8.133, 2.174, 12.481], [5.75, 8.758, 8.267], [9.016, 5.047, 7.489], [2.831, 7.26, 6.433], [1.622, 2.073, 11.111], [2.531, 10.295, 10.441], [1.318, 0.357, 6.37], [1.547, 7.996, 7.16], [1.552, 3.313, 10.004], [0.97, 2.694, 14.076], [1.346, 4.694, 10.778], [7.268, 7.373, 6.074], [4.265, 6.544, 6.756], [6.8, 4.926, 14.305], [5.257, 3.793, 6.768], [1.049, 0.831, 7.906], [4.055, 7.276, 14.726], [5.643, 7.14, 6.114], [7.098, 10.354, 5.839], [4.53, 2.119, 10.426], [4.159, 8.244, 10.296], [0.276, 7.023, 7.443], [9.261, 10.298, 10.983], [4.325, 6.228, 13.508], [0.223, 2.98, 9.158], [8.124, 0.929, 5.177], [8.094, 7.306, 10.6], [1.848, 8.859, 19.752], [0.169, 1.277, 22.978], [0.169, 6.532, 22.976], [5.422, 2.43, 23.399], [2.024, 4.398, 15.632], [7.296, 2.856, 18.594], [8.923, 7.682, 23.401], [8.92, 9.117, 21.872], [0.06, 8.002, 19.083], [8.884, 9.089, 19.781], [1.914, 7.68, 23.402], [7.169, 6.534, 22.981], [7.169, 0.028, 21.391], [3.668, 0.028, 21.389], [1.919, 3.866, 21.879], [5.42, 7.682, 23.408], [8.92, 5.24, 23.35], [7.232, 4.84, 17.751], [4.151, 3.652, 17.584], [-0.067, 9.131, 17.6], [4.182, 1.778, 17.216], [9.188, 9.024, 16.031], [7.25, -0.285, 19.125], [0.706, 6.263, 17.885], [7.173, 2.754, 21.585], [3.669, 5.279, 21.394], [0.172, 5.271, 21.396], [0.094, 8.112, 14.97], [0.171, 2.745, 21.587], [3.669, 6.53, 22.98], [5.416, -0.01, 23.346], [1.918, 9.115, 21.871], [7.526, 9.588, 14.639], [0.169, 7.995, 21.578], [1.922, 5.238, 23.351], [5.421, 3.871, 21.875], [2.94, 0.93, 18.533], [3.574, 9.763, 19.244], [5.657, 4.242, 19.754], [5.419, 9.118, 21.877], [8.923, 3.868, 21.878], [7.323, 5.928, 19.398], [3.716, 3.116, 13.753], [8.71, 4.022, 19.752], [0.89, 6.055, 15.562], [5.407, 1.084, 15.743], [1.917, 2.427, 23.407], [2.56, 7.132, 15.338], [3.67, 2.753, 21.59], [9.162, 3.187, 11.844], [0.138, 3.04, 17.96], [3.783, 4.763, 19.125], [8.416, 1.356, 19.292], [8.918, -0.013, 23.345], [3.67, 8.002, 21.592], [0.169, 0.021, 21.393], [8.222, 7.221, 16.077], [7.886, 2.55, 16.734], [7.168, 5.28, 21.397], [9.502, 0.514, 15.706], [7.794, 5.361, 15.866], [8.92, 2.43, 23.404], [5.417, 5.24, 23.349], [0.908, 6.118, 13.519], [7.17, 1.284, 22.974], [0.086, 4.723, 19.047], [7.168, 8.002, 21.59], [1.918, -0.015, 23.343], [3.668, 1.28, 22.975], [7.415, 0.888, 15.578], [7.574, 9.984, 17.225], [9.202, 6.467, 19.373], [10.246, 4.686, 12.621], [5.324, 4.323, 12.895], [0.162, 1.219, 19.248], [4.225, 8.96, 17.555], [1.925, 4.192, 19.746], [3.869, 6.502, 18.316], [8.542, 8.876, 10.716], [9.687, 4.799, 15.684], [4.066, 0.469, 14.053], [8.007, 2.169, 14.094], [6.634, 2.508, 11.813], [5.465, 9.413, 19.842], [6.288, 7.324, 18.424], [7.623, 8.073, 13.384], [-0.359, 2.576, 15.777], [5.866, 1.42, 18.546], [1.589, 8.447, 13.432], [2.832, 5.898, 11.713]]}, "notes_on_the_results": {"known_limit": "Where our DFT code holds a lanthanide's 4f shell in the core, it uses pslibrary's PAW files with an added f projector. That projector was set by agreement with VASP, so a repeat in VASP isn't wholly independent. "}, "run_times": ["melt and quench of 2 cells with the learned potential PET-MAD, 64 runs (162 atoms): 2,277 to 5,205 s each on 4 vCPUs (AMD EPYC, Intel Xeon).", "r²SCAN relaxation in our DFT code, 122 runs (162 atoms): 187 to 1,549 s each on 16 vCPUs (AMD EPYC, Intel Xeon).", "HSE06 single point in our DFT code, 3 runs (162 atoms): 560 to 1,473 s each on 16 vCPUs (AMD EPYC, Intel Xeon)."]}